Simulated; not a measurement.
{"material": "amorphous Mo₅₂Ta₂₆Si₂₂", "nominal_atomic_percent": {"Mo": 52.0, "Si": 22.0, "Ta": 26.0}, "how_its_cells_were_made": "The learned potential PET-MAD-S 1.6 cooled 6 melts of about 100 atoms (starting temperature 2700 to 3100 K) at 30 to 34 K/ps, with its pressure corrected to DFT's, to 45% of their starting temperature, and then to 300 K in a few ps. VASP, in r²SCAN at one k-point, without spin, then relaxed each glass's atoms and volume at 0 K. So fast a quench leaves more disorder than a real glass has, and the composition may really crystallise or unmix.", "cell": "Number 3 of 6. One cell's values scatter about the glass's.", "atoms_in_the_cell": {"Mo": 52, "Si": 22, "Ta": 26}, "structure": {"method": "A learned potential's quench, relaxed in r²SCAN by VASP.", "cubic_cell_side_angstrom": 11.667, "positions_angstrom": {"Mo": [[11.32, 10.3, 4.01], [7.81, 2.37, 3.5], [3.56, 11.62, 5.37], [6.13, 7.86, 9.99], [6.8, 5.85, 8.23], [9.62, 4.52, 0.86], [0.32, 3.51, 0.67], [11.25, 7.86, 8.59], [2.97, 1.71, 3.7], [5.52, 2.52, 5.5], [10.85, 1.0, 8.11], [10.24, 2.4, 5.49], [7.84, 10.08, 4.97], [1.28, 7.58, 6.47], [3.31, 7.23, 11.25], [6.45, 1.13, 10.28], [7.39, 7.14, 5.65], [2.15, 8.98, 4.45], [6.65, 7.5, 2.96], [6.17, 0.36, 3.96], [11.33, 11.04, 1.24], [5.45, 5.03, 10.73], [2.21, 9.96, 0.31], [6.62, 4.85, 3.6], [0.75, 8.26, 1.75], [7.93, 8.53, 0.3], [9.96, 3.64, 3.3], [6.79, 3.27, 0.98], [4.66, 1.25, 7.87], [3.89, 4.23, 7.83], [9.36, 3.81, 7.86], [0.96, 3.52, 4.62], [8.44, 8.56, 9.05], [3.92, 6.93, 6.5], [4.27, 11.47, 1.89], [4.27, 2.39, 0.53], [7.74, 10.99, 8.0], [0.13, 6.08, 11.21], [11.52, 5.56, 2.59], [6.77, 0.69, 1.21], [5.11, 2.64, 2.82], [9.51, 8.9, 2.78], [3.81, 4.34, 4.65], [2.0, 1.05, 0.84], [9.24, 0.21, 3.51], [7.96, 1.27, 6.17], [1.99, 10.9, 2.95], [0.73, 10.74, 9.92], [1.88, 2.19, 9.72], [2.27, 3.65, 2.25], [7.88, 3.74, 10.39], [9.07, 6.17, 10.15]], "Si": [[5.32, 10.65, 9.0], [8.5, 1.7, 8.85], [7.19, 10.38, 10.52], [2.01, 5.12, 6.29], [9.93, 6.99, 1.07], [2.0, 6.01, 1.32], [1.18, 8.22, 10.48], [4.35, 6.51, 8.94], [11.09, 5.38, 8.7], [9.98, 11.3, 6.03], [4.69, 6.67, 4.14], [8.89, 10.78, 1.19], [2.91, 2.39, 6.23], [10.26, 10.16, 8.48], [5.75, 5.06, 6.1], [9.12, 6.46, 7.52], [5.89, 11.25, 6.32], [5.56, 7.46, 0.7], [11.48, 7.69, 4.22], [11.59, 1.17, 11.13], [3.3, 9.49, 6.64], [4.52, 2.79, 9.79]], "Ta": [[0.58, 10.05, 6.84], [10.51, 9.0, 11.23], [10.62, 3.3, 10.13], [1.81, 6.08, 8.74], [6.68, 9.94, 2.3], [5.08, 9.28, 4.66], [4.53, 5.29, 1.81], [0.81, 0.84, 5.43], [9.42, 11.58, 10.45], [0.66, 3.2, 7.49], [5.89, 8.66, 7.35], [3.54, 0.21, 10.44], [6.53, 3.21, 8.01], [2.16, 0.31, 7.85], [7.47, 5.87, 0.85], [4.96, 9.83, 11.56], [9.13, 6.38, 3.71], [11.0, 5.55, 5.82], [9.35, 1.77, 0.95], [0.1, 1.52, 2.76], [9.77, 8.56, 6.09], [2.76, 4.5, 10.94], [2.08, 6.27, 3.9], [3.2, 8.99, 9.07], [8.2, 4.31, 5.66], [3.69, 8.35, 2.22]]}}, "density": {"method": "The volume that VASP's r²SCAN gave after the learned potential's quench.", "known_error": "Against 31 measured amorphous metals it was 3% high on average, and its root-mean-square error in a change was 9%.", "g_per_cm3": 10.8}, "resistivity": {"method": "Calculated by the Kubo–Greenwood formula, in r²SCAN without spin, by our plane-wave PAW DFT code, at 500 eV on a shifted 3×3×3 mesh. The formula's delta function is broadened to a half-width of 0.1 eV at 1/e of its height. The conductivity is averaged over the axes. The structure is VASP's relaxed one, with no thermal motion, so the temperature enters only by the Fermi function. Spin–orbit coupling, localisation beyond the cell, and a real sample's impurities, voids and surfaces are left out.", "known_error": "It narrowly missed our bar on 93 measured amorphous metals with under 40% of Mn, Fe and Co. It was about 10% low on average, and the root-mean-square error of the logarithm was 26% (32% among films), against 53% for one constant. By a split made afterwards, the 71 that are based on transition metals give 21% against 28%, with 83% of clearly different pairs in the right order, where our bar is 85%. All ten that measure over 300 µΩ cm came out at 0.4 to 0.7 of that. Only one of the 93 held nitrogen, and none was a boride or phosphide of an early transition metal.", "at_300_k_microohm_cm": 145.0, "at_other_broadenings_microohm_cm": {"0.05 eV": 148.0, "0.2 eV": 148.0, "0.4 eV": 142.0}, "notes_on_the_results": {"cautions": ["Among the checked alloys that were calculated at 100 to 200 µΩ cm, one constant did as well as this method (22%), so a small difference from another such alloy may not be real."]}}, "density_of_states": {"method": "Our sums over the same levels, in r²SCAN without spin, by our plane-wave PAW DFT code, each broadened by exp(−x²/s²) with s = 0.15 eV, and counting both spins.", "known_error": "It wasn't checked against measurements. A measured Sommerfeld coefficient is larger than the bare one, by the electrons' coupling to vibrations and spins.", "at_the_fermi_level_per_ev_and_atom": 0.65}, "run_times": ["r²SCAN ground state and Kubo–Greenwood sums in our DFT code (100 atoms): 205 s on 16 vCPUs (AMD EPYC)."]}